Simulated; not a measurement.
{"formula": "LaTiO2N", "space_group": "I2_12_12_1", "property": "effective masses", "method": {"name": "r²SCAN without spin–orbit coupling or phonons, as the bare bands' conductivity masses, averaged over each edge's carriers at 300 K", "program": "The DFT code and BoltzTraP2 26.3.1", "known_error": "In our tests against HSE06 with spin–orbit coupling, r²SCAN's mean masses were 8% off for the electrons of 12 semiconductors and 13% off for the holes of nine, which were mostly too light."}, "notes": ["A carrier's mass is the harmonic mean over directions.", "The distance to the next band is the least at one k-point, among the states within 0.1 eV of the edge.", "Coordinates of k are in the reciprocal axes of the conventional cell.", "The remaining notes are on the crystal's structure and ground state.", "The gap in r²SCAN is typically 20 to 30% too narrow, by our tests."], "caution": "Some of these results are doubtful; see the notes after them.", "structure": {"cell": {"a": 5.614, "b": 5.629, "c": 7.778}, "sites": [["La", "4b", 0.25, 0.0072, 0], ["Ti", "4a", 0.7302, 0, 0.25], ["O", "4b", 0.25, 0.5727, 0], ["O", "4c", 0, 0.25, 0.2062], ["N", "4c", 0, 0.25, 0.7849]], "relaxed_in": "r²SCAN", "starting_structure": "a calculated one from the Materials Project"}, "values": {"electron_mass_mₑ": 0.91, "electron_masses_by_direction_mₑ": {"along a": 0.6, "along b": 0.71, "along c": 4.2}, "electron_density_of_states_mass_mₑ": 1.6, "effective_density_of_conduction_states_at_300_K_per_cm3": 5.3e+19, "conduction_bottom_at": "Γ", "distance_to_the_next_conduction_band_eV": 0.01, "hole_mass_mₑ": 1.0, "hole_masses_by_direction_mₑ": {"along b": 0.51, "along a": 1.0, "along c": 39}, "hole_density_of_states_mass_mₑ": 3.0, "effective_density_of_valence_states_at_300_K_per_cm3": 1.3e+20, "valence_top_at": "near k = (0, 0, 0.66)", "distance_to_the_next_valence_band_eV": 0.38}, "ground_state": {"method": "r²SCAN", "program": "dft", "energy_above_hull_meV_per_atom": 0, "magnetic_order": "none"}, "notes_on_the_results": {"notes": ["HSE06 puts the valence top near k = (0, 0, 0.41), so the holes' masses may differ from these."]}, "run_times": {"this_property": ["r²SCAN single point with band energies, 3 runs (10 atoms, 4×4×4 k-mesh): from 7 s (bands at 1 k-point) to 23 s (bands at 148 k-points) on 4 vCPUs (AMD EPYC), summing to 46 s.", "r²SCAN single point with band energies, 4 runs (10 atoms, 4×4×4 k-mesh): from 12 s (bands at 252 k-points) to 17 s (bands at 320 k-points) on 16 vCPUs (AMD EPYC), summing to 58 s.", "BoltzTraP2, band interpolation and Boltzmann transport (10 atoms, 5 bands, 729 irreducible k-points): 29 s on 4 vCPUs (AMD EPYC).", "Together these used 20 vCPU-minutes."]}}